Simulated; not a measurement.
{"formula": "CrTa4Se4", "space_group": "Pbam", "property": "orbital make-up of the electronic states", "method": {"name": "r²SCAN+rVV10, with Löwdin's projections of the states", "program": "our DFT code", "known_error": "In our tests on 61 crystals, our DFT code and VASP agreed within 0.05 eV on a centre and 1 point on a share nine times in ten, but another choice of orbitals often changes a share by 10 to 60% of itself, and typically moves a centre by 0.1 eV, or by 0.3 for an early metal's d and 0.7 for a metal's p."}, "notes": ["Our DFT code projects the states on free atoms' orbitals, made orthogonal by Löwdin's method, and our own script averages over energy, so counts and shares are approximate.", "A shell's centre is the mean energy of the middle 80% of its filled states, over all its element's atoms, and its marks are the means around their 10% and 90% points. Its count includes its share of the bonds, so a formally empty shell has one too.", "Energies are from the Fermi level, and states are counted down to −17 eV. A shell may have gaps between its marks, so its centre is a mean and needn't be a level. Weight in a distant band can pull a mark far out, and the centre too.", "Densities of states are of both spins, and are converged to about 5%, except beside narrow peaks and in dips. Those at the Fermi level are averaged over about 0.1 eV, so beside a steep edge they take in its tail.", "The rest of the states lies in shells that aren't named, such as most elements' outer s, or in no orbital, as between the atoms. Most metals' empty p shells aren't projected on, so their neighbours' counts and shares take in part of that weight.", "These states are calculated without spin–orbit coupling, which would split Se 4p and Ta 5d.", "The remaining notes are on the crystal's structure and ground state.", "r²SCAN puts the magnetic metals Cr, Fe and Co too low in energy beside many of their compounds, so this crystal's energy above the hull may be too high."], "caution": "The crystal's structure or ground state is in some doubt; see the notes after the results.", "values": {"filled_shells": {"Cr 3d": {"electrons_per_atom": 5.1, "centre_eV": -2.46, "lower_mark_eV": -4.1, "upper_mark_eV": -1.1}, "Ta 5d": {"electrons_per_atom": 3.9, "centre_eV": -2.98, "lower_mark_eV": -6.9, "upper_mark_eV": -0.9}, "Se 4p": {"electrons_per_atom": 4.5, "centre_eV": -3.9, "lower_mark_eV": -5.9, "upper_mark_eV": -1.7}}, "states_at_the_fermi_level_per_eV_per_atom": 0.17, "mean_states_per_eV_per_atom_in_ranges_from_the_fermi_level": {"−1.5 to 0 eV": 0.5, "−0.3 to 0 eV": 0.18, "0 to 0.3 eV": 0.41, "0 to 1.5 eV": 0.59}, "shares_at_the_fermi_level_percent": {"Ta 5d": 70, "Se 4p": 15, "Cr 3d": 12, "the rest": 3}, "states_at_the_fermi_level_per_eV_per_atom_of_its_element": {"Cr 3d": 0.18, "Ta 5d": 0.26, "Se 4p": 0.055}}, "structure": {"cell": {"a": 9.892, "b": 17.425, "c": 4.678}, "sites": [["Cr", "4e", 0, 0, 0.25], ["Ta", "4g", 0.0815, 0.1265, 0], ["Ta", "4g", 0.2235, 0.954, 0], ["Ta", "4h", 0.1005, 0.8781, 0.5], ["Ta", "4h", 0.2155, 0.0571, 0.5], ["Se", "4g", 0.1584, 0.8067, 0], ["Se", "4g", 0.1575, 0.5905, 0], ["Se", "4h", 0.1276, 0.201, 0.5], ["Se", "4h", 0.1457, 0.4267, 0.5]], "relaxed_in": "r²SCAN+rVV10", "starting_structure": "a guess, made by putting other elements into another crystal's structure, and relaxing or resizing it with learned potentials"}, "ground_state": {"method": "r²SCAN+rVV10", "program": "our DFT code", "energy_above_hull_meV_per_atom": 37, "magnetic_order": "none"}, "notes_on_the_results": {"notes": ["Within 1.5 eV of the Fermi level the density of states, per eV and atom and averaged over about 0.1 eV, is highest (1.12) at −1.30 eV. Within 1.5 eV of the Fermi level it is lowest (0.16) at −0.25 eV.", "The remaining notes are on the crystal's structure and ground state.", "The crystal's relaxation moved far from the starting structure.", "Spin–orbit coupling takes the ground state's density of states at the Fermi level from 0.17 to 0.21 per eV per atom."]}, "run_times": {"this_property": ["Our DFT code, r²SCAN+rVV10 single point with density of states (36 atoms, 96 k-points, 392-point k-mesh for the density of states): 5.8 min on 16 vCPUs (AMD EPYC)."]}}